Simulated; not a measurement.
{"formula": "BiVO4", "space_group": "Pbcn", "property": "phonon spectrum", "method": {"name": "harmonic phonons by finite displacements in r²SCAN", "program": "The DFT code for the forces and phonopy 4.13 for the interpolation, with our own scripts for the force constants and sums", "known_error": "In our tests of r²SCAN on insulators without moments, the highest optical frequency at Γ, without any longitudinal shift, was typically 1.3% from the measured one (91 crystals) and the entropy at 298 K 1.2% (62), with nine in ten within about 6 and 4%, but one soft polar mode was 30% too low."}, "notes": ["The force constants are from frozen waves at 10 distinct wavevectors, on a superlattice that is at least 14 Å across.", "The LO–TO splitting is from Born charges and ε∞ found by perturbation theory with r²SCAN.", "The optical frequencies at Γ are without the shift of the longitudinal modes.", "The sums over the modes are given whether or not the crystal survives to each temperature, and leave out anharmonicity and thermal expansion.", "An instability between the calculated wavevectors could be missed, as could a weak one to a uniform strain.", "The Debye temperature is that of a Debye spectrum with the same mean frequency, and can lie far from the usual one, which rests on the sound waves.", "The dispersion's lines are in the reciprocal axes of the conventional cell, and run from Γ up to the wave that doubles the primitive cell. A point with * is interpolated, which is least sure for the lowest branches, and can make a real mode imaginary. At ζ = 0 the longitudinal modes have their shift for that direction.", "Wavevectors q are in the reciprocal axes of the conventional cell.", "The vibrations are calculated without spin–orbit coupling, which can shift them with such heavy atoms.", "The remaining notes are on the crystal's structure and ground state.", "A real form can lie above another if it is made at high pressure or temperature. DFT can also misrank two forms, as r²SCAN puts rutile above anatase, and hcp Co above bcc.", "With spin–orbit coupling a gap in r²SCAN is usually too narrow, so it needn't be nearer the real one than the gap without."], "values": {"has_imaginary_modes": false, "highest_frequency_cm-1": 905, "optical_frequencies_at_gamma_cm-1": [19, 33, 53, 59, 64, 72, 79, 84, 91, 95, 104, 106, 110, 119, 128, 148, 151, 153, 156, 158, 171, 175, 181, 185, 186, 188, 189, 212, 214, 223, 244, 267, 281, 296, 302, 306, 314, 342, 356, 359, 370, 380, 380, 387, 394, 400, 412, 414, 415, 416, 418, 469, 489, 637, 638, 681, 682, 700, 725, 741, 766, 798, 805, 815, 822, 865, 887, 891, 897], "highest_longitudinal_frequency_at_gamma_cm-1": 901, "frequencies_at_zone_boundary_cm-1": {"q = (0, 1/2, 0)": [17, 17, 24, 24, 58, 58, 60, 60, 65, 65, 87, 87, 108, 108, 108, 108, 128, 128, 148, 148, 161, 161, 182, 182, 184, 184, 188, 188, 199, 199, 209, 209, 231, 231, 277, 277, 300, 300, 312, 312, 353, 353, 360, 360, 380, 380, 392, 392, 406, 406, 416, 416, 427, 427, 480, 480, 637, 637, 682, 682, 733, 733, 767, 767, 801, 801, 819, 819, 888, 888, 899, 899], "q = (1/2, 1/2, 0)": [43, 43, 56, 56, 60, 60, 75, 75, 88, 88, 121, 121, 121, 121, 127, 127, 139, 139, 145, 145, 168, 168, 177, 177, 187, 187, 189, 189, 215, 215, 222, 222, 244, 244, 281, 281, 286, 286, 319, 319, 328, 328, 340, 340, 380, 380, 388, 388, 405, 405, 410, 410, 422, 422, 452, 452, 662, 662, 695, 695, 719, 719, 740, 740, 845, 845, 860, 860, 883, 883, 886, 886], "q = (0, 0, 1/2)": [47, 47, 54, 54, 69, 69, 69, 69, 100, 100, 101, 101, 125, 125, 129, 129, 140, 140, 152, 152, 161, 161, 162, 162, 184, 184, 219, 219, 228, 228, 231, 231, 244, 244, 260, 260, 312, 312, 327, 327, 365, 365, 371, 371, 376, 376, 377, 377, 395, 395, 405, 405, 419, 419, 422, 422, 663, 663, 684, 684, 717, 717, 725, 725, 852, 852, 864, 864, 880, 880, 897, 897], "q = (1/2, 0, 0)": [48, 48, 50, 50, 66, 66, 80, 80, 80, 80, 112, 112, 125, 125, 126, 126, 137, 137, 155, 155, 165, 165, 177, 177, 186, 186, 194, 194, 200, 200, 229, 229, 247, 247, 279, 279, 286, 286, 319, 319, 330, 330, 344, 344, 372, 372, 390, 390, 407, 407, 408, 408, 421, 421, 452, 452, 663, 663, 690, 690, 726, 726, 738, 738, 845, 845, 865, 865, 872, 872, 891, 891], "q = (0, 1/2, 1/2)": [50, 50, 50, 50, 70, 70, 70, 70, 102, 102, 102, 102, 120, 120, 120, 120, 146, 146, 146, 146, 166, 166, 166, 166, 200, 200, 200, 200, 237, 237, 237, 237, 246, 246, 246, 246, 321, 321, 321, 321, 362, 362, 362, 362, 383, 383, 383, 383, 399, 399, 399, 399, 420, 420, 420, 420, 672, 672, 672, 672, 722, 722, 722, 722, 856, 856, 856, 856, 890, 890, 890, 890], "q = (1/2, 0, 1/2)": [53, 53, 53, 53, 71, 71, 71, 71, 95, 95, 95, 95, 112, 112, 112, 112, 147, 147, 147, 147, 167, 167, 167, 167, 190, 190, 190, 190, 212, 212, 212, 212, 252, 252, 252, 252, 293, 293, 293, 293, 366, 366, 366, 366, 388, 388, 388, 388, 409, 409, 409, 409, 439, 439, 439, 439, 659, 659, 659, 659, 760, 760, 760, 760, 822, 822, 822, 822, 880, 880, 880, 880], "q = (1/2, 1/2, 1/2)": [54, 54, 54, 54, 70, 70, 70, 70, 96, 96, 96, 96, 111, 111, 111, 111, 143, 143, 143, 143, 177, 177, 177, 177, 187, 187, 187, 187, 210, 210, 210, 210, 251, 251, 251, 251, 292, 292, 292, 292, 370, 370, 370, 370, 385, 385, 385, 385, 411, 411, 411, 411, 438, 438, 438, 438, 660, 660, 660, 660, 759, 759, 759, 759, 823, 823, 823, 823, 880, 880, 880, 880]}, "dispersion_cm-1": {"(ζ, 0, 0)": {"ζ = 0": [0, 0, 0, 19, 36, 53, 59, 64, 72, 79, 84, 91, 99, 104, 106, 110, 128, 129, 151, 153, 156, 158, 171, 175, 181, 183, 185, 188, 189, 212, 214, 223, 244, 255, 267, 281, 297, 302, 306, 314, 342, 356, 359, 370, 380, 380, 387, 394, 400, 412, 414, 415, 417, 418, 469, 489, 637, 681, 682, 700, 725, 729, 741, 766, 798, 805, 822, 865, 887, 891, 897, 900], "ζ = 1/4*": [30, 32, 49, 51, 56, 62, 72, 72, 74, 84, 95, 102, 112, 114, 114, 125, 127, 137, 142, 155, 157, 158, 161, 172, 182, 190, 191, 203, 209, 215, 216, 216, 244, 248, 274, 280, 295, 300, 311, 320, 330, 344, 349, 356, 379, 383, 387, 389, 405, 405, 409, 416, 418, 418, 461, 475, 666, 671, 671, 710, 711, 735, 737, 745, 820, 834, 838, 865, 880, 881, 891, 899], "ζ = 1/2": [48, 48, 50, 50, 66, 66, 80, 80, 80, 80, 112, 112, 125, 125, 126, 126, 137, 137, 155, 155, 165, 165, 177, 177, 186, 186, 194, 194, 200, 200, 229, 229, 247, 247, 279, 279, 286, 286, 319, 319, 330, 330, 344, 344, 372, 372, 390, 390, 407, 407, 408, 408, 421, 421, 452, 452, 663, 663, 690, 690, 726, 726, 738, 738, 845, 845, 865, 865, 872, 872, 891, 891]}, "(0, ζ, 0)": {"ζ = 0": [0, 0, 0, 19, 33, 53, 59, 64, 72, 79, 84, 91, 95, 106, 110, 119, 128, 148, 151, 153, 156, 158, 171, 175, 181, 185, 186, 188, 189, 207, 212, 214, 229, 244, 267, 281, 296, 302, 306, 324, 342, 356, 359, 370, 380, 380, 387, 394, 400, 412, 414, 415, 418, 434, 469, 493, 637, 638, 681, 682, 725, 741, 766, 768, 798, 805, 815, 822, 887, 891, 897, 901], "ζ = 1/4*": [11, 12, 20, 29, 32, 57, 60, 63, 70, 74, 84, 92, 96, 107, 110, 120, 122, 142, 143, 157, 157, 167, 167, 178, 184, 185, 186, 186, 198, 206, 210, 210, 227, 240, 268, 289, 290, 305, 306, 319, 347, 357, 358, 367, 380, 380, 389, 394, 402, 411, 415, 416, 420, 432, 472, 489, 637, 638, 681, 682, 727, 739, 767, 768, 799, 804, 817, 821, 887, 890, 898, 901], "ζ = 1/2": [17, 17, 24, 24, 58, 58, 60, 60, 65, 65, 87, 87, 108, 108, 108, 108, 128, 128, 148, 148, 161, 161, 182, 182, 184, 184, 188, 188, 199, 199, 209, 209, 231, 231, 277, 277, 300, 300, 312, 312, 353, 353, 360, 360, 380, 380, 392, 392, 406, 406, 416, 416, 427, 427, 480, 480, 637, 637, 682, 682, 733, 733, 767, 767, 801, 801, 819, 819, 888, 888, 899, 899]}, "(0, 0, ζ)": {"ζ = 0": [0, 0, 0, 33, 37, 53, 59, 64, 72, 79, 91, 95, 104, 106, 110, 119, 128, 148, 151, 153, 156, 156, 161, 171, 177, 181, 185, 186, 188, 189, 214, 221, 223, 244, 281, 296, 302, 306, 314, 326, 342, 356, 359, 370, 380, 380, 387, 400, 412, 412, 414, 415, 417, 418, 469, 489, 638, 676, 681, 682, 700, 725, 741, 766, 805, 815, 822, 865, 887, 891, 895, 897], "ζ = 1/4*": [25, 35, 51, 51, 55, 60, 62, 68, 87, 92, 95, 102, 111, 118, 123, 129, 137, 139, 149, 156, 157, 161, 163, 167, 181, 186, 188, 192, 203, 208, 216, 217, 242, 245, 281, 286, 299, 312, 325, 333, 348, 349, 358, 359, 379, 385, 394, 402, 405, 406, 406, 414, 415, 417, 442, 457, 646, 679, 679, 685, 705, 724, 731, 734, 833, 837, 842, 872, 882, 888, 890, 898], "ζ = 1/2": [47, 47, 54, 54, 69, 69, 69, 69, 100, 100, 101, 101, 125, 125, 129, 129, 140, 140, 152, 152, 161, 161, 162, 162, 184, 184, 219, 219, 228, 228, 231, 231, 244, 244, 260, 260, 312, 312, 327, 327, 365, 365, 371, 371, 376, 376, 377, 377, 395, 395, 405, 405, 419, 419, 422, 422, 663, 663, 684, 684, 717, 717, 725, 725, 852, 852, 864, 864, 880, 880, 897, 897]}}, "density_of_states": {"bin_width_cm-1": 50, "percent_of_modes": [4, 11, 12, 12, 8, 5, 6, 10, 9, 2, 0, 0, 1, 5, 4, 1, 4, 7, 1]}, "mean_frequency_cm-1": 351, "mean_frequency_by_element_cm-1": {"Bi": 86, "V": 398, "O": 406}, "debye_temperature_of_the_mean_frequency_K": 674, "widest_gap_cm-1": 143, "branch_groups": [{"branches": 56, "range_cm-1": [0, 493], "kinetic_energy_percent": {"O": 64, "Bi": 21, "V": 14}}, {"branches": 8, "range_cm-1": [636, 782], "kinetic_energy_percent": {"O": 72, "V": 28}}, {"branches": 8, "range_cm-1": [798, 905], "kinetic_energy_percent": {"O": 77, "V": 23}}], "zero_point_energy_meV_per_atom": 65.3, "vibrational_free_energy_meV_per_atom": {"50 K": 65, "100 K": 62, "200 K": 50, "298 K": 29, "600 K": -69, "1000 K": -254}, "vibrational_entropy_J_per_K_mol_atoms": {"50 K": 2.7, "100 K": 7.5, "200 K": 16.3, "298 K": 23.3, "600 K": 38.2, "1000 K": 50.2}, "isochoric_heat_capacity_J_per_K_mol_atoms": {"50 K": 4.6, "100 K": 9.7, "200 K": 15.8, "298 K": 19.1, "600 K": 23.0, "1000 K": 24.2}, "isochoric_specific_heat_at_298_K_J_per_g_K": 0.354, "mean_on_site_force_constant_N_per_m": {"Bi": 134, "V": 713, "O": 211}, "rms_displacement_along_one_axis_at_298_K_Å": {"Bi": 0.097, "V": 0.078, "O": 0.104}, "rms_displacement_along_one_axis_at_0_K_Å": {"Bi": 0.035, "V": 0.039, "O": 0.062}, "rms_displacement_by_axis_at_298_K_Å": {"Bi": {"a": 0.093, "b": 0.095, "c": 0.103}, "V": {"a": 0.071, "b": 0.078, "c": 0.084}, "O": {"a": 0.104, "b": 0.105, "c": 0.104}}}, "measured": ["Measured on BiVO4 (C2/c): highest zone-centre phonon 831 cm⁻¹ (295 K, Raman scattering).", "Measured on BiVO4 (monoclinic, C2/c): highest zone-centre phonon 825 cm⁻¹ (powder, Raman spectroscopy)."], "structure": {"cell": {"a": 5.023, "b": 11.979, "c": 5.307}, "sites": [["Bi", "4c", 0, 0.1148, 0.25], ["V", "4c", 0, 0.3935, 0.25], ["O", "8d", 0.1467, 0.3076, 0.0436], ["O", "8d", 0.2442, 0.0343, 0.9154]], "relaxed_in": "r²SCAN", "starting_structure": "a measured one from the Crystallography Open Database"}, "ground_state": {"method": "r²SCAN", "program": "dft", "energy_above_hull_meV_per_atom": 8, "magnetic_order": "none"}, "notes_on_the_results": {"notes": ["The zone's boundary is listed only where a wave doubles the cell. The softest mode there has 81% of its kinetic energy on Bi and 13% on O.", "The remaining notes are on the crystal's structure and ground state.", "The crystal lies 8 meV per atom above another structure of this formula, one from the Materials Project in space group I4_1/a.", "Without spin–orbit coupling, a wide gap in r²SCAN of an oxide of Bi is typically within about 10% of the measured edge of absorption."]}, "run_times": {"this_property": ["r²SCAN single point (24 atoms, 64 k-points): 23 s on 4 vCPUs (AMD EPYC).", "r²SCAN single point, 84 runs: from 11 s (24 atoms, 64 k-points) to 1.7 min (48 atoms, 32 k-points) on 16 vCPUs, summing to 57 min.", "r²SCAN single point, 38 runs (96 atoms, 16 k-points): 84 s to 2.5 min each on 16 vCPUs, summing to 68 min.", "r²SCAN DFPT permittivity and Born charges with their ground state (24 atoms, 48 k-points, further k-points of its own for the field's response): 24 s on 16 vCPUs (AMD EPYC).", "phonopy, phonon spectrum and thermal properties from given force constants (24 atoms): 4 s on 4 vCPUs (AMD EPYC).", "phonopy, phonon density of states from given force constants (24 atoms): 2 s on 4 vCPUs (AMD EPYC).", "phonopy, phonon dispersion from given force constants (24 atoms): 2 s on 4 vCPUs (AMD EPYC).", "Together these used 33 vCPU-hours."]}}